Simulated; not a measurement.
{"formula": "NiPd3Sb2", "space_group": "Cmc2_1", "property": "band gap", "method": {"name": "HSE06, without phonons or spin–orbit coupling, but for the values that name the coupling", "program": "dft", "known_error": "In our tests HSE06 closed several narrow gaps, of up to 0.3 eV, and an optical one of 0.75 eV. A zero can also be false where the real crystal has a lower symmetry."}, "structure": {"cell": {"a": 3.538, "b": 17.049, "c": 6.697}, "sites": [["Ni", "4a", 0, 0.1744, 0], ["Pd", "4a", 0, 0.088, 0.3776], ["Pd", "4a", 0, 0.3246, 0.1575], ["Pd", "4a", 0, 0.4537, 0.5589], ["Sb", "4a", 0, 0.0596, 0.7583], ["Sb", "4a", 0, 0.2945, 0.7586]], "relaxed_in": "r²SCAN", "starting_structure": "a calculated one, made by putting other elements into a structure from the Materials Project or the Crystallography Open Database and relaxing it with the learned potential PET-OMat"}, "values": {"band_gap_eV": 0.0, "band_gap_with_spin_orbit_eV": 0.0}, "ground_state": {"method": "r²SCAN", "program": "dft", "energy_above_hull_meV_per_atom": 30, "band_gap_eV": 0.0, "band_gap_with_spin_orbit_eV": 0.0, "magnetic_order": "none"}, "notes_on_the_results": {"notes": ["When HSE06 is made self-consistent with spin–orbit coupling, there is still no gap."]}, "run_times": {"this_property": ["HSE06 single point with band energies (12 atoms, 80 k-points, bands at 11 k-points): 45 s on 16 vCPUs (AMD EPYC).", "r²SCAN+SOC single point with band energies (12 atoms, 160 k-points, with a search for the band edges over many further k-points): 45 s on 16 vCPUs (AMD EPYC).", "HSE06+SOC single point with band energies (12 atoms, 80 k-points, bands at 5 k-points): 5.0 min on 32 vCPUs (AMD EPYC).", "Together these used 3.1 vCPU-hours."]}}